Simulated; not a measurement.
{"formula": "Zn2InSbO6", "space_group": "C2/c", "property": "electric field gradients and quadrupole couplings", "method": {"name": "r²SCAN", "program": "dft", "known_error": "In our tests on 74 crystals, 83 quadrupole couplings of various elements lay typically 10% from the measured ones, and within 25% four times in five, though small ones can be far off."}, "notes": ["The gradients are for atoms at rest. Vzz is the tensor's principal value of largest size. A coupling is the size of eQVzz/h, for the isotope's tabulated quadrupole moment Q (Stone, IAEA, INDC(NDS)-0833, 2021). A site's number counts its element's sites in the structure's order.", "Spin–orbit coupling is left out, which can move the gradients at and beside In and Sb. In our tests it moved some heavy elements' by next to nothing, and Bi's in Bi₂Se₃ by over half.", "The remaining notes are on the crystal's structure and ground state.", "The gap of an oxide of Zn, Cd, In or tetravalent Sn in r²SCAN is often half the real one."], "caution": "Some of these results are doubtful; see the notes after them.", "structure": {"cell": {"a": 10.966, "b": 9.045, "c": 5.842, "beta": 112.13}, "sites": [["Zn", "8f", 0.2037, 0.0707, 0.1491], ["In", "4e", 0, 0.4015, 0.25], ["Sb", "4e", 0, 0.7665, 0.25], ["O", "8f", 0.0919, 0.2457, 0.1104], ["O", "8f", 0.1054, 0.4092, 0.6771], ["O", "8f", 0.1405, 0.0907, 0.7842]], "relaxed_in": "r²SCAN", "starting_structure": "a calculated one from the Alexandria database"}, "values": {"sites": {"Zn": {"Vzz_1e21_V_per_m2": 5.64, "asymmetry": 0.33, "isotope": "67Zn", "quadrupole_coupling_size_MHz": 16.6, "highest_NQR_line_MHz": 4.89}, "In": {"Vzz_1e21_V_per_m2": 18.3, "asymmetry": 0.02, "isotope": "115In", "quadrupole_coupling_size_MHz": 342, "highest_NQR_line_MHz": 57.0}, "Sb": {"Vzz_1e21_V_per_m2": -9.65, "asymmetry": 0.03, "Vzz_axis": "towards a neighbouring O", "isotope": "121Sb", "quadrupole_coupling_size_MHz": 127, "highest_NQR_line_MHz": 38.0}, "O1": {"Vzz_1e21_V_per_m2": -9.61, "asymmetry": 0.64, "isotope": "17O", "quadrupole_coupling_size_MHz": 5.95, "highest_NQR_line_MHz": 1.67}, "O2": {"Vzz_1e21_V_per_m2": 3.85, "asymmetry": 0.2, "isotope": "17O", "quadrupole_coupling_size_MHz": 2.38, "highest_NQR_line_MHz": 0.709}, "O3": {"Vzz_1e21_V_per_m2": 10.3, "asymmetry": 0.81, "isotope": "17O", "quadrupole_coupling_size_MHz": 6.39, "highest_NQR_line_MHz": 1.74}}}, "ground_state": {"method": "r²SCAN", "program": "dft", "energy_above_hull_meV_per_atom": 91, "magnetic_order": "none"}, "notes_on_the_results": {"notes": ["By Löwdin's projections, Sb's p orbital along the axis of Vzz holds 0.59 electrons, and the two across it 0.59 each on average. These counts move charge from anions to cations, so they compare only between sites with like neighbours, and to about 0.03 electron. In our tests an imbalance of under 0.2 electron followed the gradient poorly.", "Where the asymmetry is near 1, Vzz's sign and axis say little."]}, "run_times": {"this_property": ["r²SCAN single point with electric field gradients (20 atoms, 144 k-points): 10 s on 16 vCPUs (AMD EPYC).", "r²SCAN single point (20 atoms, 144 k-points): 15 s on 16 vCPUs (AMD EPYC).", "Together these used 6.7 vCPU-minutes."]}}